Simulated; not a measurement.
{"formula": "Y4NiSe2S", "space_group": "P2/m", "property": "Bader charges", "method": {"name": "r²SCAN, with Bader's analysis of the density", "program": "our DFT code", "known_error": "In our tests on over 100 crystals, our DFT code's and VASP's mean charges of an element differed by 0.01 e in the median, and by about 0.3 e at most, in perchlorates, where our DFT code's match a calculation with all the electrons."}, "notes": ["Sites are numbered by element in the order of the structure's list, and are given only where an element's atoms differ by 0.05 e or more.", "A Bader charge is not an oxidation state: in a salt it's usually smaller, and in an alloy it also counts how the atoms share the space.", "Our own script averages the atoms' charges, and gives any maximum of the density on a bond between two like atoms of a non-metal or metalloid to those atoms.", "Electrons between the atoms, as in an electride, count as an atom's unless the density has a maximum there."], "caution": "The crystal's structure or ground state is in some doubt; see the notes after the results.", "structure": {"cell": {"a": 7.027, "b": 3.914, "c": 7.078, "beta": 108.77}, "sites": [["Y", "2m", 0.2485, 0, 0.7695], ["Y", "2n", 0.2309, 0.5, 0.2238], ["Ni", "1a", 0, 0, 0], ["Se", "1f", 0, 0.5, 0.5], ["Se", "1g", 0.5, 0, 0.5], ["S", "1e", 0.5, 0.5, 0]], "relaxed_in": "r²SCAN", "starting_structure": "a calculated one from the Alexandria database"}, "values": {"mean_charges_e": {"Y": 1.7, "Ni": -2.16, "Se": -1.51, "S": -1.64}, "charges_of_unlike_sites_e": {"Y1": 1.74, "Y2": 1.67, "Se1": -1.54, "Se2": -1.48}, "mean_basin_volumes_Å3": {"Y": 16.0, "Ni": 29.1, "Se": 31.8, "S": 27.6}}, "ground_state": {"method": "r²SCAN", "program": "our DFT code", "energy_above_hull_meV_per_atom": 38, "magnetic_order": "antiferromagnetic", "kind_of_order_is_decided_in_this_method": false}, "notes_on_the_results": {"notes": ["The remaining notes are on the crystal's structure and ground state.", "The magnetic order is undecided, since the lowest states are too close to rank with confidence. Only some starts reach its moments, and DFT often gives such a metal moments that the real one lacks, so this one's may not be real."]}, "run_times": {"this_property": ["Our DFT code, r²SCAN single point with Bader charges (16 atoms, 240 k-points, spin-polarised): 67 s on 16 vCPUs (AMD EPYC)."]}}